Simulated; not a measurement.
{"formula": "YRh2In5", "space_group": "Immm", "property": "optical response and colour of a metal", "method": {"name": "r²SCAN", "program": "dft", "known_error": "In our tests on 21 metals, its reflectance near 633 nm missed the measured one by 4 percentage points in the median, but by 19 to 28 in copper, TiN and AuAl₂, and in an earlier test by 38 in VN."}, "notes": ["The spectrum is that of independent particles, without local fields or spin–orbit coupling. The free electrons' damping isn't calculated, but taken as 0.1 eV. The transitions between bands are smeared by 0.1 eV, and their lifetimes, which would smooth peaks and dips, are left out.", "A reflectance is a flat surface's at normal incidence, and the colour is that of its mirror reflection in daylight. They and ε are means over polarisations. The film is free-standing and has that mean ε, and the sunlight is AM1.5G. The sphere is far smaller than the wavelength, and a value for a range is a mean over photon energy.", "The lowest plasmon is taken as the first energy at which ε₁ rises through zero with an ε₂ under 2, or under 5 if that zero is sharp. The strongest peak of energy loss can lie far higher. Over 8 eV ε₁ often grazes zero, so the plasmon can be many eV wide, and another zero could have counted. Its energy hasn't been tested against measurement."], "structure": {"cell": {"a": 4.003, "b": 8.349, "c": 10.352}, "sites": [["Y", "2a", 0, 0, 0], ["Rh", "4j", 0.5, 0, 0.2411], ["In", "2d", 0.5, 0, 0.5], ["In", "8l", 0, 0.1973, 0.3477]], "relaxed_in": "r²SCAN", "starting_structure": "a guess, made by putting other elements into a known structure and scaling its cell"}, "values": {"unscreened_plasma_energy_of_free_electrons_eV": 4.3, "least_unscreened_plasma_energy_over_polarisations_eV": 3.87, "polarisation_of_plasmon_and_onset": "along a", "lowest_plasmon_eV": 12.72, "interband_onset_eV": null, "reflectance_percent": {"450 nm": 51, "550 nm": 56, "633 nm": 57, "650 nm": 56}, "permittivity_at_633_nm": {"ε1": -0.56, "ε2": 22}, "interband_ε2": {"0.5 eV": 43, "0.75 eV": 52, "1 eV": 42, "1.25 eV": 29, "1.5 eV": 23, "2 eV": 22, "3 eV": 14, "5 eV": 8.7}, "plasmonic_quality_−ε1/ε2_at_633_nm": 0.03, "colour_CIELAB": {"L*": 80, "a*": 0, "b*": 4, "C*": 4}, "sunlight_absorbed_by_an_opaque_piece_percent": 40, "daylight_through_a_10_nm_film_percent": 23, "width_of_hyperbolic_range_eV": 0.0, "absorption_of_a_small_sphere_in_water_um2_per_um3": {"400 to 700 nm": 16, "700 to 1350 nm": 5.4}, "mean_interband_ε2_from_800_to_2500_nm": 38}, "ground_state": {"method": "r²SCAN", "program": "dft", "energy_above_hull_meV_per_atom": 114, "magnetic_order": "none"}, "notes_on_the_results": {"notes": ["The free electrons' plasma energy is 4.30 eV (4.9 along a, 3.9 along b and 4.1 along c). The plasmon is given for light polarised along a, where the crystal conducts best. With the transitions between bands, the lowest plasmon lies at 12.72 eV, where that polarisation's ε₁ rises through zero and ε₂, with the free electrons' part, is 0.64.", "For light polarised along a, the ε₂ of the transitions between bands is already over 1 at 0.3 eV, the lowest energy that is looked at, so no onset is given. A clear window, in which it stays under 1 just above the plasmon, is looked for only where the plasmon lies under 5 eV.", "At 633 nm, by axis, ε is −5.3 + 18i along a, 0.00 + 25i along b and 3.7 + 23i along c. Depending on the polarisation, it reflects 59% along a, 57% along b and 54% along c, a contrast of 5 points.", "The absorption of a small sphere of it in water has no strong, clear peak between 0.5 and 5 eV, but rises to 62 μm² per μm³ by 5 eV. The sphere's plasmon needs ε₁ near −3.5 and a small ε₂.", "From 1.58 eV to 2.05 eV, ε₁ is negative for one polarisation and positive for another, and that is the widest of several such stretches. But to count as hyperbolic it has to be larger in size than ε₂ in both, and no such range is 0.05 eV wide. Within that stretch it comes nearest at 1.80 eV, where ε is −5.4 + 21i along a, 0.88 + 22i along b and 4.4 + 20i along c."]}, "run_times": {"this_property": ["r²SCAN single point with independent-particle optics (8 atoms, 432 k-points, 216-point k-mesh for the optics, 122 bands, k·p interpolation between the k-points): 1.7 min on 4 vCPUs (Intel Xeon)."]}}